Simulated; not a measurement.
{"formula": "FeGe", "space_group": "P6/mmm", "property": "relaxed structure and ground state", "method": {"name": "B3LYP", "program": "dft", "in_general": "The crystal is relaxed with density functional theory in a plane-wave PAW code, using B3LYP, a hybrid functional that was fitted to molecules, with a fifth of exact exchange, with spin. DFT starts from a learned potential's guess (PET-MAD or PET-OMat) where that lies near the starting structure, and from the starting structure too where the guess goes far. A few collinear magnetic orders are tried wherever a moment survives, and the relaxation keeps the starting symmetry unless such an order lowers it. All this is at 0 K, for perfectly ordered crystals, without zero-point energy, spin–orbit coupling, a Hubbard U or long-range dispersion forces. Here r²SCAN relaxes each crystal first and searches its magnetic orders. B3LYP then relaxes it again on a coarser k-mesh, and its energy is corrected to the usual mesh by the change that r²SCAN shows between the two. In HSE06, where we tested it, that leaves an error of about 2 meV per atom in an insulator, and up to 20 in a metal. Where both functionals give a crystal no moments and a gap of over 0.15 eV, and r²SCAN shows that the coarser mesh displaces its structure, that is corrected in the same way.", "caveats": ["In a magnetic alloy or element, B3LYP has several states of the d orbitals, and one of lower symmetry may lie below this one. In our tests in HSE06 one did in four of eight such metals, by 0.04 to 0.21 eV per atom. Opposed spins can themselves lower the symmetry and reach such a state, so the difference between the two orders may be off by as much."]}, "notes": ["In a magnetic alloy or element, B3LYP has several states of the d orbitals, and one of lower symmetry may lie below this one. In our tests in HSE06 one did in four of eight such metals, by 0.04 to 0.21 eV per atom. Opposed spins can themselves lower the symmetry and reach such a state, so the difference between the two orders may be off by as much.", "B3LYP began from r²SCAN's result, and ran on a coarser k-mesh. Its energy is corrected to the usual mesh by the change that r²SCAN shows between the two, which in a metal leaves it uncertain by 5 to 20 meV per atom."], "structure": {"cell": {"a": 5.137, "c": 4.277}, "sites": [["Fe", "3f", 0.5, 0, 0], ["Ge", "1a", 0, 0, 0], ["Ge", "2d", "1/3", "2/3", 0.5]], "relaxed_in": "B3LYP", "starting_structure": "a calculated one from the Materials Project", "before_relaxation": {"space_group": "P6/mmm", "cell": {"a": 4.998, "c": 4.116}, "sites": [["Fe", "3f", 0.5, 0, 0], ["Ge", "1a", 0, 0, 0], ["Ge", "2d", "1/3", "2/3", 0.5]]}}, "values": {"volume_Å3_per_atom": 16.29, "density_g_per_cm3": 6.55, "formation_energy_eV_per_atom": 0.085, "band_gap_eV": 0.0, "magnetic_order": "ferromagnetic", "net_spin_moment_μB_per_formula_unit": 2.65, "largest_atomic_spin_moment_μB": 2.85}, "notes_on_the_results": {"notes": ["Relaxed FeGe: space group P6/mmm, 6 atoms in the primitive cell, 16.29 Å³ per atom, 6.55 g/cm³", "Neighbours: Fe has 4 Fe at 2.57 Å and 6 Ge (2 at 2.57 and 4 at 2.60 Å). Ge1 has 6 Fe at 2.57 Å. Ge2 has 6 Fe at 2.60 Å and 3 Ge at 2.97 Å.", "Formation energy: 0.085 eV per atom, from ferromagnetic bcc Fe (space group Im-3m) and Ge (space group Fd-3m).", "Magnetism: ferromagnetic, with a net moment of 2.65 μB per formula unit (μ₀M = 0.949 T). The moments within atomic spheres, whose radii are about 0.4 of each atom's shortest bond and so grow with it, are Fe 2.85, Ge1 −0.16, Ge2 −0.04 μB. r²SCAN searched the magnetic orders from nine collinear starts, and its best with opposed spins was then relaxed in B3LYP too. In B3LYP that lies 55 meV per Fe above parallel spins, give or take 40 on these k-meshes. In r²SCAN itself, the best order with opposed spins lies 0.7 meV per Fe below parallel spins.", "r²SCAN had relaxed the crystal to 14.67 Å³ per atom.", "Band gap (B3LYP): none, so it is a metal."]}, "run_times": {"this_calculation": ["r²SCAN single point, 15 runs: from 4 s (6 atoms, 441 k-points, light settings) to 26 s (12 atoms, 216 k-points, spin-polarised, light settings) on 4 vCPUs, summing to 3.0 min.", "r²SCAN single point, 4 runs (12 atoms, spin-polarised): from 9 s (245 k-points, light settings) to 12 s (600 k-points) on 16 vCPUs, summing to 41 s.", "r²SCAN relaxation, 3 runs (spin-polarised, 7 steps): from 10 s (6 atoms, 576 k-points) to 28 s (12 atoms, 256 k-points) on 16 vCPUs (AMD EPYC), summing to 53 s.", "r²SCAN relaxation, 2 runs (12 atoms, spin-polarised): 39 s (320 k-points, 6 steps) and 1.7 min (256 k-points, 7 steps) on 4 vCPUs (Intel Xeon).", "B3LYP single point, 6 runs (spin-polarised): from 2.7 min (6 atoms, 150 k-points) to 7.3 min (12 atoms, 75 k-points) on 16 vCPUs, summing to 33 min.", "B3LYP relaxation, 2 runs (spin-polarised): 7.5 min (6 atoms, 150 k-points, 7 steps) and 14 min (12 atoms, 75 k-points, 5 steps) on 16 vCPUs (Intel Xeon).", "Together these used 15 vCPU-hours."]}}